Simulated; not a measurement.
{"formula": "C11H14N4O2", "space_group": "P1", "property": "Bader charges", "method": {"name": "r²SCAN+rVV10, with Bader's analysis of the density", "program": "our DFT code", "known_error": "In our tests on over 100 crystals, our DFT code's and VASP's mean charges of an element differed by 0.01 e in the median, and by about 0.3 e at most, in perchlorates, where our DFT code's match a calculation with all the electrons."}, "notes": ["Sites are numbered by element in the order of the structure's list, and are given only where an element's atoms differ by 0.05 e or more.", "A Bader charge is not an oxidation state: in a salt it's usually smaller, and in an alloy it also counts how the atoms share the space.", "Our own script averages the atoms' charges, and gives any maximum of the density on a bond between two like atoms of a non-metal or metalloid to those atoms.", "The remaining notes are on the crystal's structure and ground state.", "In a crystal of molecules, the gap in r²SCAN+rVV10 was typically 35 to 45% narrower than by G₀W₀ in our tests."], "values": {"mean_charges_e": {"C": 0.33, "H": 0.13, "O": -1.09, "N": -0.81}, "charges_of_unlike_sites_e": {"C1": -0.04, "C2": -0.05, "C3": -0.01, "C4": 0.39, "C5": 0.95, "C6": 0.49, "C7": 0.49, "C8": -0.01, "C9": 0.41, "C10": 0.41, "C11": 0.5, "C12": -0.02, "C13": 0.52, "C14": -0.04, "C15": 0.5, "C16": 0.41, "C17": -0.02, "C18": 0.48, "C19": -0.02, "C20": 0.5, "C21": 0.94, "C22": 0.51, "H1": 0.13, "H2": 0.03, "H3": 0.04, "H4": 0.03, "H5": 0.03, "H6": 0.04, "H7": 0.04, "H8": 0.52, "H9": 0.52, "H10": 0.03, "H11": 0.04, "H12": 0.51, "H13": 0.15, "H14": 0.1, "H15": 0.05, "H16": 0.11, "H17": 0.1, "H18": 0.03, "H19": 0.1, "H20": 0.08, "H21": 0.06, "H22": 0.03, "H23": 0.53, "H24": 0.03, "H25": 0.04, "H26": 0.11, "H27": 0.04, "H28": 0.02, "N1": -0.9, "N2": -0.72, "N3": -0.9, "N4": -0.76, "N5": -0.88, "N6": -0.71, "N7": -0.88, "N8": -0.75}, "mean_basin_volumes_Å3": {"C": 9.3, "H": 6.0, "O": 13.2, "N": 14.5}}, "structure": {"cell": {"a": 7.628, "b": 8.381, "c": 9.072, "alpha": 92.11, "beta": 107.35, "gamma": 90.48}, "sites": [["C", "1a", 0, 0, 0], ["C", "1a", -0.0102, 0.3442, 0.3106], ["C", "1a", 0.0221, 0.3963, 0.8741], ["C", "1a", 0.0429, 0.4857, 0.3953], ["C", "1a", 0.0723, 0.9057, 0.1445], ["C", "1a", 0.0859, 0.0514, 0.376], ["C", "1a", 0.087, 0.2265, 0.4076], ["C", "1a", 0.1824, 0.7648, 0.1195], ["C", "1a", 0.3588, 0.9484, 0.8098], ["C", "1a", 0.4453, 0.4115, 0.2779], ["C", "1a", 0.5089, 0.7224, 0.8596], ["C", "1a", 0.5229, 0.8873, 0.8969], ["C", "1a", 0.5166, 0.3981, 0.0597], ["C", "1a", 0.5337, 0.4964, 0.1927], ["C", "1a", 0.5783, 0.4297, 0.923], ["C", "1a", 0.5789, 0.8367, 0.5003], ["C", "1a", 0.6064, 0.9205, 0.3807], ["C", "1a", 0.6496, 0.5994, 0.9195], ["C", "1a", 0.7313, 0.3408, 0.6552], ["C", "1a", 0.7958, 0.9151, 0.4026], ["C", "1a", 0.8159, 0.4103, 0.818], ["C", "1a", 0.8944, 0.9785, 0.2981], ["H", "1a", 0.0041, 0.6075, 0.3693], ["H", "1a", 0.0632, 0.277, 0.8485], ["H", "1a", 0.0737, 0.4218, 0.9984], ["H", "1a", 0.0852, 0.4805, 0.8153], ["H", "1a", 0.1169, 0.0495, 0.9698], ["H", "1a", 0.0947, 0.6834, 0.0312], ["H", "1a", 0.1532, -0.0069, 0.4835], ["H", "1a", 0.1241, 0.8248, 0.656], ["H", "1a", 0.2324, 0.5258, 0.6216], ["H", "1a", 0.2358, 0.7021, 0.2262], ["H", "1a", 0.2967, 0.8035, 0.0795], ["H", "1a", 0.3089, 0.1845, 0.2243], ["H", "1a", 0.3097, 0.0691, 0.7998], ["H", "1a", 0.4198, 0.4385, 0.3867], ["H", "1a", 0.4672, 0.3981, 0.817], ["H", "1a", 0.4568, 0.8088, 0.5318], ["H", "1a", 0.5048, -0.0232, 0.2901], ["H", "1a", 0.5819, 0.3469, 0.6215], ["H", "1a", 0.636, 0.9528, 0.9762], ["H", "1a", 0.5983, 0.6129, 0.2226], ["H", "1a", 0.7355, 0.639, 0.035], ["H", "1a", 0.7685, 0.2156, 0.6497], ["H", "1a", 0.7706, 0.7166, 0.6779], ["H", "1a", 0.782, 0.4048, 0.5729], ["H", "1a", 0.807, 0.0666, 0.2255], ["H", "1a", 0.8954, 0.3298, 0.1955], ["H", "1a", 0.9147, 0.0986, 0.017], ["H", "1a", 0.9202, 0.9219, 0.904], ["O", "1a", 0.1846, 0.0115, 0.2668], ["O", "1a", 0.738, 0.3392, 0.9243], ["O", "1a", 0.7683, 0.5789, 0.8224], ["O", "1a", 0.9306, 0.8502, 0.2031], ["N", "1a", 0.1629, 0.4481, 0.5317], ["N", "1a", 0.1928, 0.2908, 0.5423], ["N", "1a", 0.2573, 0.824, 0.7291], ["N", "1a", 0.3455, 0.6848, 0.7575], ["N", "1a", 0.3848, 0.2735, 0.1972], ["N", "1a", 0.4252, 0.2621, 0.0633], ["N", "1a", 0.745, 0.7879, 0.5846], ["N", "1a", 0.8805, 0.8339, 0.528]], "relaxed_in": "r²SCAN+rVV10", "starting_structure": "a measured one from the Crystallography Open Database"}, "ground_state": {"method": "r²SCAN+rVV10", "program": "our DFT code", "energy_above_hull_meV_per_atom": 237, "magnetic_order": "none"}, "notes_on_the_results": {"notes": ["The basins leave out 2% of the cell, where the density is under 0.001 electrons per bohr³."]}, "run_times": {"this_property": ["Our DFT code, r²SCAN+rVV10 single point with Bader charges (62 atoms, 72 k-points): 42 s on 16 vCPUs (AMD EPYC)."]}}